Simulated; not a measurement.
{"formula": "UNCl", "space_group": "P4/nmm", "property": "dielectric response", "method": {"name": "r²SCAN+U (U = 1 eV on uranium) finite displacements for the vibrations and the Born charges, by forces and Berry phases, and PBEsol+U (U = 4 eV on uranium) perturbation theory for the electronic permittivity, at 0 K, in its magnetic order and averaged over that order's domains", "program": "dft", "known_error": "In our tests on magnetic insulators, nearly all with a U, PBEsol's electronic permittivity on its own structures was typically 17% above the measured one (17 crystals, whose mean errors ran from 5 to 40%), and in CrN, where it stood in as it does here, both permittivities were about 35% above those of one measured film."}, "notes": ["The indices and the reflectance, at normal incidence, hold well below the gap and above the vibrations, and the polarisability is by Clausius and Mossotti's relation. A single permittivity is a mean over directions, and the single index and the reflectance follow from the mean electronic permittivity. The principal indices are listed lowest first, and the birefringence is their spread.", "Tensors have x along a and y in the plane of a and b, and a Born tensor is that of the atom at its site's listed position, with a row for each direction of the field.", "The listed frequencies are harmonic, at Γ and transverse, with each degenerate set given once. Stability away from Γ wasn't calculated.", "The values leave out spin–orbit coupling.", "The remaining notes are on the crystal's structure and ground state.", "A partly filled 5f shell has several states in r²SCAN, and a calculation can end in one that is up to 0.1 eV per atom above the lowest, with another gap and another ranking of the magnetic orders. In our tests against measurement, r²SCAN bound U₂N₃ too strongly, by 0.12 to 0.15 eV per atom, though it had UN's formation energy right.", "The ground state's moments on uranium are the spins alone, without the orbital moments that spin–orbit coupling brings. The real moments on uranium, and their order, may be quite different, or they may vanish.", "r²SCAN puts the filled 5f levels of uranium too high and the empty ones too low, so the real gap may be much wider than r²SCAN's, as it was by 1.5 to 2 eV in our tests of three dioxides.", "r²SCAN can choose the wrong magnetic order, or give one to a crystal that really has none."], "caution": "Some of these results are doubtful; see the notes after them.", "values": {"static_permittivity": 34.2, "electronic_permittivity": 6.79, "ionic_permittivity": 27.4, "refractive_index": 2.61, "principal_refractive_indices": [2.396, 2.706, 2.706], "birefringence": 0.309, "reflectance_below_the_gap": 0.198, "electronic_polarisability_Å3_per_formula_unit": 8.63, "static_permittivity_tensor": [[45.2, 0, 0], [0, 45.2, 0], [0, 0, 12.0]], "electronic_permittivity_tensor": [[7.32, 0, 0], [0, 7.32, 0], [0, 0, 5.74]], "born_charges_e": [{"site": "U", "mean": 5.48, "tensor": [[6.28, 0, 0], [0, 6.28, 0], [0, 0, 3.86]]}, {"site": "N", "mean": -3.89, "tensor": [[-4.72, 0, 0], [0, -4.72, 0], [0, 0, -2.25]]}, {"site": "Cl", "mean": -1.58, "tensor": [[-1.57, 0, 0], [0, -1.57, 0], [0, 0, -1.61]]}], "infrared_active_frequencies_cm-1": [89, 158, 332, 569], "permittivity_that_each_adds": [16.6, 1.78, 8.69, 0.32], "other_optical_frequencies_cm-1": [101, 171, 178, 222, 340, 516], "highest_polar_longitudinal_frequency_cm-1": 618}, "structure": {"origin_choice": 2, "cell": {"a": 3.971, "c": 6.904}, "sites": [["U", "2c", 0.25, 0.25, 0.165], ["N", "2a", 0.75, 0.25, 0], ["Cl", "2c", 0.25, 0.25, 0.628]], "relaxed_in": "r²SCAN", "starting_structure": "a measured one from the Crystallography Open Database"}, "ground_state": {"method": "r²SCAN", "program": "dft", "energy_above_hull_meV_per_atom": 0, "magnetic_order": "antiferromagnetic", "kind_of_order_is_decided_in_this_method": false}, "notes_on_the_results": {"notes": ["In r²SCAN the gap is under 0.3 eV, so the crystal was relaxed again in r²SCAN+U, with a U of 1 eV on uranium. These results are for that crystal, and the structure that is given is the one from which it began. The new cell is 0.8% larger, and its gap on the k-mesh is 0.88 eV.", "Perturbation theory here doesn't take r²SCAN with spin, so the electronic permittivity is PBEsol+U's, on the same structure. HSE06 gave no electronic permittivity. The electrons, or their response, did not reach self-consistency. So PBEsol stood in for HSE06, with a U of 4 eV on uranium. In our tests PBEsol+U's value was 8 to 34% above HSE06's in seven magnets, and 81% in one with a narrow gap, so it doesn't compare well with another crystal's in HSE06.", "Of the 27.4 that the ions add to the mean permittivity, 16.6 comes from the vibration at 89 cm⁻¹ (kinetic energy 86% Cl and 14% U) and 8.69 from that at 332 cm⁻¹ (95% N). The polar vibrations' mean frequency, weighted by what each adds and taken over inverse squares, is 110 cm⁻¹.", "The lowest optical vibration's kinetic energy is 86% Cl and 14% U, and the highest one's 95% N.", "With so narrow a gap the electronic permittivity can be far off.", "The structure's symmetry forbids piezoelectricity.", "For comparison, the crystal was relaxed again and calculated wholly in PBEsol, with a U of 4 eV on uranium. Against the new cell's, its volume there is 2.6% smaller. Its gap on the k-mesh is then 1.49 eV. That gives a mean electronic permittivity of 6.93 and a static one of 31.1, with the lowest vibration at 86 cm⁻¹. That relaxation, and any run in PBEsol with phonons or Berry phases, count in this record's times, but not in its values.", "The remaining notes are on the crystal's structure and ground state.", "The magnetic order is undecided, since a start with parallel spins from this structure ends lower.", "Relaxed from the crystal's structure, a start with parallel spins ends as low or lower, so the magnetic order is in doubt."]}, "run_times": {"this_property": ["r²SCAN+U single point, 4 runs (12 atoms, spin-polarised): from 21 s (24 k-points, light settings) to 1.7 min (48 k-points) on 4 vCPUs (Intel Xeon), summing to 3.0 min.", "r²SCAN+U single point, 2 runs (12 atoms, spin-polarised): 32 s (168 k-points) and 45 s (192 k-points) on 16 vCPUs (Intel Xeon).", "r²SCAN+U search for the lowest filling of the orbitals, 2 runs (12 atoms, 12 k-points, spin-polarised, light settings): 29 s to 2.3 min each on 4 vCPUs (Intel Xeon).", "r²SCAN+U relaxation (12 atoms, 96 k-points, spin-polarised, 7 steps): 1.9 min on 16 vCPUs (Intel Xeon).", "r²SCAN+U single point with band energies, 2 runs (12 atoms, 168 k-points, spin-polarised): 31 s (bands at 10 k-points) and 47 s (bands at 186 k-points) on 16 vCPUs (Intel Xeon).", "r²SCAN+U finite-difference Γ-point phonons with their ground state (12 atoms, 112 k-points, spin-polarised): 22 min on 16 vCPUs (Intel Xeon).", "r²SCAN+U single point with Berry-phase polarisation, 13 runs (12 atoms, 250 k-points, spin-polarised): 77 s to 5.2 min each on 16 vCPUs (Intel Xeon), summing to 40 min.", "HSE06 single point (12 atoms, 32 k-points, spin-polarised): 7.5 min on 16 vCPUs (Intel Xeon).", "HSE06 DFPT permittivity and Born charges with their ground state, stopped by an error, 2 runs (12 atoms, 32 k-points, spin-polarised): 6.2 to 9.6 min each on 32 vCPUs (Intel Xeon).", "PBEsol+U single point, 8 runs (12 atoms, spin-polarised): from 7 s (24 k-points, light settings) to 2.9 min (48 k-points) on 4 vCPUs (Intel Xeon), summing to 6.8 min.", "PBEsol+U search for the lowest filling of the orbitals, 3 runs (12 atoms, 12 k-points, spin-polarised, light settings): 9 s to 1.9 min each on 4 vCPUs (Intel Xeon), summing to 2.2 min.", "PBEsol+U single point with band energies, 4 runs (12 atoms, 168 k-points, spin-polarised): from 16 s (bands at 22 k-points) to 27 s (bands at 113 k-points) on 16 vCPUs (Intel Xeon), summing to 77 s.", "PBEsol+U DFPT permittivity and Born charges with their ground state (12 atoms, 64 k-points, 64-point k-mesh for the field's response in a reduced basis, 256-point k-mesh for the sum of the electric susceptibility, spin-polarised): 3.9 min on 16 vCPUs (Intel Xeon).", "PBEsol+U relaxation (12 atoms, 48 k-points, spin-polarised, 6 steps): 28 s on 16 vCPUs (Intel Xeon).", "PBEsol+U DFPT Γ-point phonons, permittivity and Born charges with their ground state (12 atoms, 64 k-points, 64-point k-mesh for the field's response in a reduced basis, 256-point k-mesh for the sum of the electric susceptibility, spin-polarised): 9.0 min on 16 vCPUs (Intel Xeon).", "Together these used 33 vCPU-hours."]}}